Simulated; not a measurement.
{"formula": "YAgMgTe3", "space_group": "P2_1/m", "property": "refractive index and optical absorption", "method": {"name": "r²SCAN+rVV10 by independent particles, moved to HSE06's gap, without excitons, local fields, phonons or spin–orbit coupling", "program": "dft", "known_error": "In our tests on 54 crystals with direct gaps over 1.2 eV, it missed the refractive index measured below the gap by 3% on average, while Abbe numbers were about a quarter too high, and absorption near the edge was often only half the measured."}, "notes": ["If p, d or f levels of Te form a band edge, spin–orbit coupling mixes them, which can brighten a weak or forbidden transition, though not one that parity forbids, and can shrink the spread between polarisations.", "The onsets share the error of HSE06's gap. In our tests on 80 compounds of Cu or Ag, HSE06 missed the measured gap by 0.35 eV on average, and was usually too narrow.", "Coordinates of k are in the reciprocal axes of the conventional cell.", "The remaining notes are on the crystal's structure and ground state.", "r²SCAN+rVV10 puts Cu's and Ag's filled d levels too high, so such a compound's gap is typically 0.6 to 1.1 eV too narrow, and can close.", "With spin–orbit coupling a gap in r²SCAN+rVV10 is usually too narrow, so it needn't be nearer the real one than the gap without."], "caution": "Some of these results are doubtful; see the notes after them.", "values": {"refractive_index_at_long_wavelengths": 3.15, "electronic_permittivity": 9.9, "refractive_index_at_589_nm": 3.82, "refractive_index_at_589_nm_by_polarisation": {"along b": 3.76, "at 36° from a": 3.79, "at 22° from c": 3.9}, "birefringence_at_long_wavelengths": 0.13, "birefringence_at_589_nm": 0.144, "abbe_number": null, "onset_of_direct_absorption_at_1_per_μm_eV": 1.22, "onset_above_band_gap_eV": 0.14, "onset_of_direct_absorption_at_10_per_μm_eV": 2.24, "direct_absorption_at_589_nm_per_μm": 5.5, "efficiency_of_an_ideal_solar_cell_0.5_μm_thick_by_direct_absorption_percent": 24.4}, "structure": {"cell": {"a": 8.394, "b": 4.189, "c": 9.517, "beta": 103.34}, "sites": [["Ag", "2e", 0.0858, 0.25, 0.0785], ["Y", "2e", 0.1922, 0.25, 0.7458], ["Mg", "2e", 0.667, 0.25, 0.6679], ["Te", "2e", 0.0859, 0.25, 0.3707], ["Te", "2e", 0.5834, 0.25, 0.3547], ["Te", "2e", 0.7197, 0.25, 0.9936]], "relaxed_in": "r²SCAN+rVV10", "starting_structure": "a calculated one from the Alexandria database"}, "ground_state": {"method": "r²SCAN+rVV10", "program": "dft", "energy_above_hull_meV_per_atom": 47, "magnetic_order": "none"}, "notes_on_the_results": {"notes": ["Every transition is moved up by 0.34 eV, which makes the least direct gap 1.18 eV, as in HSE06. The band gap in HSE06 is 1.08 eV, and without phonons nothing is absorbed between the two.", "The transition across r²SCAN+rVV10's least direct gap, at a point near k = (0, 0, 0.24), is weak: its Kane energy 2|p|²/m is 0.57 eV, as a mean over polarisations. The first transition at that point whose mean Kane energy is 1 eV or more lies 0.96 eV higher.", "Some polarisation reaches 1 per μm at 1.18 eV, and at 1.86 eV all of them do, a spread of 0.68 eV. The first polarisation lies along b and the last nearly perpendicular to the ab plane, 90° apart.", "Up to 8 eV, the mean ε₂, smoothed by 0.1 eV, has a peak of 15 at 4.3 eV.", "Light of 589 nm lies above the direct gap, so the index there is the real part of a complex one, which we haven't tested and which can change fast with the wavelength. The mean index rises by 0.3797 from 656 to 486 nm, for an Abbe number of 7.4, which doesn't count, since the crystal absorbs at or near those wavelengths.", "Sunlight (AM1.5G) offers 44.6 mA/cm² above the band gap of 1.08 eV, of which a film 500 nm thick on a mirror, with no reflection at its front, absorbs 34.0 by direct transitions. With only the radiative loss of a perfect absorber with that gap, a film's efficiency would be 24.4%.", "Spin–orbit coupling, which is left out, narrows the least direct gap by 0.15 eV, and may move the onsets by as much."]}, "run_times": {"this_property": ["HSE06 single point with band energies (12 atoms, 48 k-points, bands at 6 k-points): 41 s on 16 vCPUs (AMD EPYC).", "HSE06 single point (12 atoms, 48 k-points): 29 s on 16 vCPUs (AMD EPYC).", "r²SCAN+rVV10 single point with independent-particle optics (12 atoms, 100 k-points, 50-point k-mesh for the optics, 157 bands, k·p interpolation between the k-points): 31 s on 16 vCPUs (AMD EPYC).", "r²SCAN+rVV10 single point with independent-particle optics (12 atoms, 100 k-points, 1 k-point for the optics, 29 empty bands): 24 s on 16 vCPUs (AMD EPYC).", "Together these used 33 vCPU-minutes."]}}